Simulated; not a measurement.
{"formula": "HfPd5As", "space_group": "P4/mmm", "property": "orbital make-up of the electronic states", "method": {"name": "r²SCAN, with Löwdin's projections of the states", "program": "our DFT code", "known_error": "In our tests on 61 crystals, our DFT code and VASP agreed within 0.05 eV on a centre and 1 point on a share nine times in ten, but another choice of orbitals often changes a share by 10 to 60% of itself, and typically moves a centre by 0.1 eV, or by 0.3 for an early metal's d and 0.7 for a metal's p."}, "notes": ["Our DFT code projects the states on free atoms' orbitals, made orthogonal by Löwdin's method, and our own script averages over energy, so counts and shares are approximate.", "A shell's centre is the mean energy of the middle 80% of its filled states, over all its element's atoms, and its marks are the means around their 10% and 90% points. Its count includes its share of the bonds, so a formally empty shell has one too.", "Energies are from the Fermi level, and states are counted down to −12 eV, or −17 for Hf 5d, As 4s and As 4p. A shell may have gaps between its marks, so its centre is a mean and needn't be a level. Weight in a distant band can pull a mark far out, and the centre too.", "Densities of states are of both spins, and are converged to about 5%, except beside narrow peaks and in dips. Those at the Fermi level are averaged over about 0.1 eV, so beside a steep edge they take in its tail.", "The rest of the states lies in shells that aren't named, such as most elements' outer s, or in no orbital, as between the atoms. Most metals' empty p shells aren't projected on, so their neighbours' counts and shares take in part of that weight.", "These states are calculated without spin–orbit coupling, which would split Hf 5d."], "values": {"filled_shells": {"Hf 5d": {"electrons_per_atom": 2.7, "centre_eV": -3.74, "lower_mark_eV": -5.7, "upper_mark_eV": -1.3}, "Pd 4d": {"electrons_per_atom": 9.2, "centre_eV": -3.74, "lower_mark_eV": -5.6, "upper_mark_eV": -2.0}, "As 4s": {"electrons_per_atom": 1.6, "centre_eV": -12.24, "lower_mark_eV": -13.1, "upper_mark_eV": -4.0}, "As 4p": {"electrons_per_atom": 3.6, "centre_eV": -4.94, "lower_mark_eV": -6.8, "upper_mark_eV": -1.1}}, "states_at_the_fermi_level_per_eV_per_atom": 0.39, "mean_states_per_eV_per_atom_in_ranges_from_the_fermi_level": {"−1.5 to 0 eV": 0.26, "−0.3 to 0 eV": 0.41, "0 to 0.3 eV": 0.31, "0 to 1.5 eV": 0.56}, "shares_at_the_fermi_level_percent": {"Pd 4d": 43, "As 4p": 21, "Hf 5d": 14, "As 4s": 5, "the rest": 18}, "states_at_the_fermi_level_per_eV_per_atom_of_its_element": {"Hf 5d": 0.38, "Pd 4d": 0.23, "As 4s": 0.13, "As 4p": 0.58}}, "structure": {"cell": {"a": 4.018, "c": 7.035}, "sites": [["Hf", "1a", 0, 0, 0], ["Pd", "1c", 0.5, 0.5, 0], ["Pd", "4i", 0, 0.5, 0.2804], ["As", "1d", 0.5, 0.5, 0.5]], "relaxed_in": "r²SCAN", "starting_structure": "a calculated one from the Alexandria database"}, "ground_state": {"method": "r²SCAN", "program": "our DFT code", "energy_above_hull_meV_per_atom": 0, "magnetic_order": "none"}, "notes_on_the_results": {"notes": ["Within 1.5 eV of the Fermi level the density of states, per eV and atom and averaged over about 0.1 eV, is highest (0.96) at +1.15 eV. Within 1.5 eV of the Fermi level it is lowest (0.13) at −0.65 eV."]}, "run_times": {"this_property": ["Our DFT code, r²SCAN single point with density of states (7 atoms, 405 k-points, 2,560-point k-mesh for the density of states): 52 s on 4 vCPUs (AMD EPYC)."]}}